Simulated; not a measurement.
{"formula": "BaYAgS3", "space_group": "P2_1/m", "property": "spin–orbit splittings at the band edges", "method": {"name": "r²SCAN with spin–orbit coupling", "program": "dft", "known_error": "In our tests on 11 semiconductors with no atom heavier than tellurium, r²SCAN's split-off energies were typically 5% under the measured ones (in Carrier and Wei, arXiv:cond-mat/0403409), while its gaps are usually too narrow, and its spin splittings have had only one test against measurement (Sakano et al., arXiv:1205.3005)."}, "notes": ["The bands, and so the gap, were made self-consistent with spin–orbit coupling, with no atom moved.", "The crystal has an inversion, which with time reversal keeps every level twofold, so no band's spins are split.", "Coordinates of k are in the reciprocal axes of the conventional cell.", "The remaining notes are on the crystal's structure and ground state.", "r²SCAN+rVV10 puts Cu's and Ag's filled d levels too high, so such a compound's gap is typically 0.6 to 1.1 eV too narrow, and can close."], "caution": "The crystal's structure or ground state is in some doubt; see the notes after the results.", "structure": {"cell": {"a": 8.343, "b": 4.09, "c": 9.112, "beta": 106.06}, "sites": [["Ag", "2e", 0.0909, 0.25, 0.0912], ["Ba", "2e", 0.2081, 0.25, 0.7468], ["Y", "2e", 0.6768, 0.25, 0.6582], ["S", "2e", 0.1078, 0.25, 0.3718], ["S", "2e", 0.5486, 0.25, 0.3469], ["S", "2e", 0.7505, 0.25, 0.9719]], "relaxed_in": "r²SCAN+rVV10", "starting_structure": "a calculated one from the Open Quantum Materials Database"}, "values": {"r²SCAN_gap_without_the_coupling_eV": 1.39, "r²SCAN_gap_with_the_coupling_eV": 1.39, "valence_top_at": "Γ", "conduction_bottom_at": "zone-boundary point k = (0, 0, 0.5)", "valence_spin_splitting_meV": 0, "valence_spin_splitting_coefficient_α_eV_Å": 0, "conduction_spin_splitting_meV": 0, "conduction_spin_splitting_coefficient_α_eV_Å": 0}, "ground_state": {"method": "r²SCAN+rVV10", "program": "dft", "energy_above_hull_meV_per_atom": 15, "magnetic_order": "none"}, "notes_on_the_results": {"notes": ["Without the coupling, neither edge is a threefold level that lies clear of the other bands, so no split-off energy is given.", "The remaining notes are on the crystal's structure and ground state.", "The crystal lies 15 meV per atom above another structure of this formula, one from OQMD in space group Cmcm."]}, "run_times": {"this_property": ["r²SCAN single point, 2 runs (12 atoms): 10 s (36 k-points) and 19 s (144 k-points) on 4 vCPUs (AMD EPYC).", "r²SCAN single point with band energies (12 atoms, 36 k-points, bands at 93 k-points): 9 s on 16 vCPUs (AMD EPYC).", "r²SCAN single point with band energies (12 atoms, 36 k-points, bands at 22 k-points): 16 s on 4 vCPUs (AMD EPYC).", "r²SCAN+SOC single point with band energies (12 atoms, 36 k-points, with a search for the band edges over many further k-points): 16 s on 16 vCPUs (AMD EPYC).", "Together these used 9.7 vCPU-minutes."]}}